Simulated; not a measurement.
{"formula": "Pd4Ge3Si", "space_group": "Pm", "property": "orbital make-up of the electronic states", "method": {"name": "r²SCAN, with Löwdin's projections of the states", "program": "our DFT code", "known_error": "In our tests on 61 crystals, our DFT code and VASP agreed within 0.05 eV on a centre and 1 point on a share nine times in ten, but another choice of orbitals often changes a share by 10 to 60% of itself, and typically moves a centre by 0.1 eV, or by 0.3 for an early metal's d and 0.7 for a metal's p."}, "notes": ["Our DFT code projects the states on free atoms' orbitals, made orthogonal by Löwdin's method, and our own script averages over energy, so counts and shares are approximate.", "A shell's centre is the mean energy of the middle 80% of its filled states, over all its element's atoms, and its marks are the means around their 10% and 90% points. Its count includes its share of the bonds, so a formally empty shell has one too.", "Energies are from the Fermi level, and states are counted down to −12 eV, or −17 for Ge 4s, Ge 4p and Si 3p. A shell may have gaps between its marks, so its centre is a mean and needn't be a level. Weight in a distant band can pull a mark far out, and the centre too.", "Densities of states are of both spins, and are converged to about 5%, except beside narrow peaks and in dips. Those at the Fermi level are averaged over about 0.1 eV, so beside a steep edge they take in its tail.", "The rest of the states lies in shells that aren't named, such as most elements' outer s, or in no orbital, as between the atoms. Most metals' empty p shells aren't projected on, so their neighbours' counts and shares take in part of that weight."], "structure": {"cell": {"a": 5.725, "b": 3.536, "c": 6.244, "beta": 90.06}, "sites": [["Pd", "1a", 0, 0, 0], ["Pd", "1a", 0.4842, 0, 0.1139], ["Pd", "1b", 0.0018, 0.5, 0.6057], ["Pd", "1b", 0.4942, 0.5, 0.4849], ["Ge", "1a", 0.3143, 0, 0.7228], ["Ge", "1a", 0.8132, 0, 0.3759], ["Ge", "1b", 0.6813, 0.5, 0.8787], ["Si", "1b", 0.1816, 0.5, 0.2245]], "relaxed_in": "r²SCAN", "starting_structure": "a calculated one from the Open Quantum Materials Database"}, "values": {"filled_shells": {"Pd 4d": {"electrons_per_atom": 9.2, "centre_eV": -4.18, "lower_mark_eV": -6.2, "upper_mark_eV": -2.4}, "Ge 4s": {"electrons_per_atom": 1.5, "centre_eV": -8.99, "lower_mark_eV": -11.4, "upper_mark_eV": -2.4}, "Ge 4p": {"electrons_per_atom": 2.6, "centre_eV": -4.03, "lower_mark_eV": -7.6, "upper_mark_eV": -1.0}, "Si 3p": {"electrons_per_atom": 2.6, "centre_eV": -4.21, "lower_mark_eV": -7.6, "upper_mark_eV": -1.1}}, "states_at_the_fermi_level_per_eV_per_atom": 0.25, "mean_states_per_eV_per_atom_in_ranges_from_the_fermi_level": {"−1.5 to 0 eV": 0.3, "−0.3 to 0 eV": 0.25, "0 to 0.3 eV": 0.29, "0 to 1.5 eV": 0.34}, "shares_at_the_fermi_level_percent": {"Ge 4p": 36, "Pd 4d": 33, "Si 3p": 12, "Ge 4s": 11, "the rest": 9}, "states_at_the_fermi_level_per_eV_per_atom_of_its_element": {"Pd 4d": 0.17, "Ge 4s": 0.073, "Ge 4p": 0.25, "Si 3p": 0.24}}, "ground_state": {"method": "r²SCAN", "program": "our DFT code", "energy_above_hull_meV_per_atom": 30, "magnetic_order": "none"}, "notes_on_the_results": {"notes": ["Within 1.5 eV of the Fermi level the density of states, per eV and atom and averaged over about 0.1 eV, is highest (0.45) at −1.40 eV. Within 1.5 eV of the Fermi level it is lowest (0.23) at −0.45 eV."]}, "run_times": {"this_property": ["Our DFT code, r²SCAN single point with density of states (8 atoms, 360 k-points, 2,508-point k-mesh for the density of states): 52 s on 16 vCPUs (AMD EPYC)."]}}